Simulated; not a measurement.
{"step": "Mo(acac)* + O* → Mo* + CH3C(O)2CHC(CH3)O*", "abbreviations": {"acac": "acetylacetonate, C5H7O2"}, "face": "Mo(321)", "about": "Part of a network of reactions for the thermal atomic layer deposition of Mo on itself. The slab was cut from the crystal at rev-vdW-DF2's lattice (a = 3.149 Å), and is 8.2 Å thick, with its lowest 45% of atoms held. It has narrow (110) terraces, between close-packed steps. In rev-vdW-DF2's tests of this slab with Cl, CO and an adatom, a finer k-mesh than the energies' moved an energy of adsorption by up to 0.02 eV (0.9%), a wider cell (where the site was the same) by 0.010 eV (0.5%), and more held layers by 0.007 eV (0.4%), where the percentages are of those energies' mean size.", "method": "Plane-wave PAW DFT in our DFT code. rev-vdW-DF2 made the structures and vibrations, from starts that learned potentials proposed, and r²SCAN+rVV10, optB88-vdW and RPBE are single points on those structures. optB88-vdW is close kin to rev-vdW-DF2, so their agreement shows little, and RPBE has no dispersion, so it binds large fragments too weakly. A star marks what is adsorbed. Each fragment is alone in its cell on a clean face, where a film that grows is crowded and rough. Energies are electronic, with no zero-point energy unless they say so. The slab is Mo66, with its lowest 30 atoms held, in a cell of 1.11 nm² by 27.5 Å, with a dipole correction. Its k-mesh is 2×2 shifted for structures and 3×3 for energies, which are extrapolated from a Gaussian smearing of 0.2 eV. Each energy had a search for lower electronic states. rev-vdW-DF2's also tested for a magnet, and the other methods have spin only where it found one. Wavenumbers are with the slab held still, so by the reduced mass the stretch of a bond to one of its atoms is too low, by up to about half where that atom is much the lighter. Reactants and products are each at their lowest found, and apart, from runs that aren't among those timed here. Atoms count as bonded within 1.22 times the sum of their covalent radii plus 0.1 Å, and hollows of different stacking aren't told apart.", "search": "The learned potential PET-MAD began 64 scans, and refined the lowest. Another learned potential climbed from 32 copies of the lowest tops. DFT tried 2 of the lowest paths, and a lower one may exist. Moves between sites and conformers are taken to be faster than the step. One calculator jumped between all these structures, which is the likely cause of any warning on its trajectory's energy.", "known_errors": ["Against 15 barriers of small molecules on Ru, Rh, Ir and NiAl, derived from measurements (three are those of functionals that match molecular beams, one of them RPBE), the mean absolute error was 0.41 eV (46% of the mean size) in rev-vdW-DF2, 0.50 (55%) in r²SCAN+rVV10, 0.35 (39%) in optB88-vdW and 0.16 (18%) in RPBE. On average rev-vdW-DF2 put the 7 from the gas 0.56 eV (77%) too low, the 5 splittings on the surface 0.29 eV (31%) too low and the 3 recombinations 0.28 eV (22%) too high. In rev-vdW-DF2, 29 differences between them of over 0.2 eV (0.87 on average) were 58% off, and 86% had the right sign. So rev-vdW-DF2 missed our pass mark (0.2 eV and 25%, with differences under 50% off and 85% right in sign). RPBE met it. Trends between faces are barely tested. No measured case had a halogen, a precursor or a large ligand, or was on Mo or a silicide.", "In all 26 whole reactions that were checked against tabulated enthalpies (of metal halides, carbonyls and RuO₄), all four methods put the way from the gaseous precursor to the film too far uphill, by a mean 1.6 to 1.9 eV a molecule (47% to 57% of the mean size). Their spread doesn't show this error, and how it's shared among the steps is unknown.", "A random 162 steps were searched again on PET-MAD alone, about three times as hard and from another seed. In rev-vdW-DF2 its top was over 0.1 eV lower (about 14% of a typical barrier) in 24, and that much higher in 11. Only 10 of the lower ones were converged saddles that lead to the products, and those were at most 0.5 eV lower.", "As a test of the program alone, VASP made r²SCAN+rVV10 single points on the same structures for 1099 steps of smaller fragments without spin. Its barriers differed from our DFT code's by a mean 0.004 eV (0.6% of their mean size), and by at most 0.03."], "outcome": "The top is a saddle that was converged on DFT's forces, with a negative curvature along its mode. DFT relaxations from its two sides gave the structures before and after it. Those could stop at 0.05 eV/Å, so either may be a shelf and no true minimum.", "top_above_the_reactants_eV": {"r²SCAN+rVV10": 2.99, "optB88-vdW": 2.68, "RPBE": 2.64}, "reaction_energy_eV": {"rev-vdW-DF2": 1.27, "r²SCAN+rVV10": 1.42, "optB88-vdW": 1.14, "RPBE": 0.83, "range": "0.59 eV, 51% of their mean size (0.28 eV without RPBE)", "signs": "agree"}, "rates": {"about": "By transition-state theory, at kT/h over the highest in free energy of the top and the two sides, with no tunnelling, diffusion or count of equivalent paths. Where two fragments meet, a constant is per site, and is to be multiplied by both coverages. The adsorbate's atoms vibrate harmonically on a rigid slab, with imaginary modes and those under 50 cm⁻¹ raised to that, which understates the entropy of what is loosely bound.", "°C": [200, 300, 400], "forward": {"rev-vdW-DF2_zero_point_change_to_the_top_eV": 0.02, "rev-vdW-DF2_prefactor_over_the_top_at_300_°C_per_s": "9.7e+12", "log10_rate_constant_per_s": {"rev-vdW-DF2": [-16.7, -11.5, -7.9], "r²SCAN+rVV10": [-19.1, -13.5, -9.6], "optB88-vdW": [-15.8, -10.7, -7.2], "RPBE": [-15.3, -10.4, -6.9], "range": [3.8, 3.1, 2.7], "range_without_RPBE": [3.3, 2.8, 2.4]}}, "backward": {"rev-vdW-DF2_zero_point_change_to_the_top_eV": -0.09, "rev-vdW-DF2_prefactor_over_the_top_at_300_°C_per_s": "1.1e+13", "log10_rate_constant_per_s": {"rev-vdW-DF2": [-2.0, 0.6, 2.5], "r²SCAN+rVV10": [-2.9, 0.0, 2.0], "optB88-vdW": [-2.4, 0.3, 2.3], "RPBE": [-5.3, -2.1, 0.2], "range": [3.3, 2.7, 2.3], "range_without_RPBE": [0.9, 0.6, 0.5]}}}, "in_rev-vdW-DF2": {"apart": {"Mo(acac)*": "Mo to 6 Mo; C to 1 Mo (×2); O to 3 Mo (×2)", "O*": "O to 3 Mo", "Mo*": "Mo to 6 Mo", "CH3C(O)2CHC(CH3)O*": "O to 2 Mo (×3)"}, "along_the_path": {"before": {"eV_against_the_top_on_the_structures_mesh": -1.95, "parting_Mo1–O7_Å": 2.26, "forming_C10–O16_Å": 3.02, "bonded": "Mo to 6 Mo; C to 2 Mo; O to 1 Mo; C to 1 Mo; O to 3 Mo"}, "top": {"eV_against_the_top_on_the_structures_mesh": 0.0, "parting_Mo1–O7_Å": 2.71, "forming_C10–O16_Å": 1.57, "bonded": "Mo to 6 Mo; C to 1 Mo (×2); O to 2 Mo; O to 1 Mo; O to 3 Mo"}, "after": {"eV_against_the_top_on_the_structures_mesh": -0.1, "parting_Mo1–O7_Å": 3.35, "forming_C10–O16_Å": 1.54, "bonded": "Mo to 6 Mo; C to 1 Mo (×2); O to 2 Mo; O to 1 Mo; O to 3 Mo"}}, "at_the_top": {"bonds_to_the_slab_Å": {"Mo1–Mo(s)": [2.45, 2.46, 2.62, 2.85, 3.14, 3.24], "C6–Mo(s)": [2.25], "O7–Mo(s)": [2.09, 2.45], "C8–Mo(s)": [2.36], "O15–Mo(s)": [2.16], "O16–Mo(s)": [2.1, 2.14, 2.2]}, "own_bonds_Å": {"C2–C6": 1.5, "C6–O7": 1.36, "C6–C8": 1.43, "C8–C10": 1.52, "C10–C11": 1.52, "C10–O15": 1.36, "C10–O16": 1.57}, "bader_charge_e": -1.95, "bader_charges_e": {"Mo1": 0.08, "C2": 0.04, "C6": 0.43, "O7": -1.14, "C8": -0.19, "C10": 0.89, "C11": 0.03, "O15": -1.11, "O16": -1.05}, "work_function_eV": {"clean": 4.45, "with_it": 3.82}, "d_band_centre_of_the_bonded_atoms_when_clean_eV": -0.2, "largest_move_of_a_slab_atom_Å": 0.2, "wavenumbers_cm-1": "123i 57 82 112 122 141 164 171 191 204 219 240 269 306 322 373 386 424 443 493 516 584 666 767 858 873 932 982 999 1011 1077 1127 1183 1263 1336 1349 1387 1413 1416 1418 1430 2907 2927 2982 2988 3001 3021 3030", "structure_Å": "Mo1 0.00 0.00 0.69; C2 0.17 -4.29 3.36; H3 0.75 -5.20 3.55; H4 0.12 -3.71 4.30; H5 -0.85 -4.56 3.07; C6 0.82 -3.46 2.29; O7 0.03 -2.49 1.74; C8 2.21 -3.54 1.96; H9 2.71 -4.34 2.53; C10 3.18 -2.40 1.68; C11 4.24 -2.30 2.76; H12 3.77 -1.99 3.70; H13 4.99 -1.55 2.47; H14 4.74 -3.27 2.91; O15 2.68 -1.18 1.32; O16 3.95 -2.79 0.37; Mo(s) -1.16 0.40 -1.45; Mo(s) 0.85 -1.55 -1.54; Mo(s) 1.76 0.92 -0.73; Mo(s) -0.22 2.83 -0.66; Mo(s) -3.15 -0.38 0.01; Mo(s) -1.17 -2.25 0.05; Mo(s) 0.83 -4.19 0.16; Mo(s) 3.75 -0.91 -0.54; Mo(s) 2.83 -3.38 -1.42; Mo(s) 5.81 -2.81 -0.69"}}, "run_times": ["a search for a fragment's poses with the learned potential PET-MAD (81 atoms): 797 s on 16 vCPUs (AMD EPYC).", "a search for a step's saddles with the learned potential PET-MAD (82 atoms): 4,463 s on 16 vCPUs (Intel Xeon).", "rev-vdW-DF2 search for a saddle and its ends in our DFT code, with the learned potential PET-MAD choosing the steps, 2 runs (82 atoms): 3,485 to 5,786 s each on 16 vCPUs (AMD EPYC).", "rev-vdW-DF2 relaxation of a slab in our DFT code (66 atoms): 29 s on 16 vCPUs (AMD EPYC).", "rev-vdW-DF2 single point on a slab in our DFT code, with a search for lower electronic states, 3 runs (66 to 82 atoms): 27 to 1,004 s each on 16 vCPUs (AMD EPYC).", "r²SCAN+rVV10 single point on a slab in our DFT code, with a search for lower electronic states, 2 runs (66 to 82 atoms): 185 to 221 s each on 16 vCPUs (AMD EPYC).", "optB88-vdW single point on a slab in our DFT code, with a search for lower electronic states, 2 runs (66 to 82 atoms): 40 to 52 s each on 16 vCPUs (AMD EPYC).", "RPBE single point on a slab in our DFT code, with a search for lower electronic states, 2 runs (66 to 82 atoms): 35 to 139 s each on 16 vCPUs (AMD EPYC).", "searches for saddles and their ends with a learned potential, and not DFT (82 atoms): 11 s on one shared H100.", "rev-vdW-DF2 relaxation of a held top in our DFT code, with the learned potential PET-MAD choosing the steps (82 atoms): 181 s on 16 vCPUs (Intel Xeon).", "rev-vdW-DF2 force constants of an adsorbate by finite differences in our DFT code, 3 runs (82 atoms): 496 to 926 s each on 16 vCPUs (AMD EPYC)."]}